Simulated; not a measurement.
{"formula": "Ba2Pt6InAl", "space_group": "R-3m", "property": "Bader charges", "method": {"name": "r²SCAN, with Bader's analysis of the density", "program": "our DFT code", "known_error": "In our tests on over 100 crystals, our DFT code's and VASP's mean charges of an element differed by 0.01 e in the median, and by about 0.3 e at most, in perchlorates, where our DFT code's match a calculation with all the electrons."}, "notes": ["A Bader charge is not an oxidation state: in a salt it's usually smaller, and in an alloy it also counts how the atoms share the space.", "Our own script averages the atoms' charges, and gives any maximum of the density on a bond between two like atoms of a non-metal or metalloid to those atoms.", "Electrons between the atoms, as in an electride, count as an atom's unless the density has a maximum there.", "The values leave out spin–orbit coupling."], "structure": {"cell": {"a": 6.801, "c": 17.256}, "sites": [["Ba", "6c", 0, 0, 0.2913], ["Pt", "18h", 0.1334, 0.8666, 0.1264], ["In", "3a", 0, 0, 0], ["Al", "3b", 0, 0, 0.5]], "relaxed_in": "r²SCAN", "starting_structure": "a calculated one from the Alexandria database"}, "values": {"mean_charges_e": {"Ba": 1.39, "Pt": -0.93, "In": 0.66, "Al": 2.12}, "mean_basin_volumes_Å3": {"Ba": 27.3, "Pt": 25.2, "In": 19.2, "Al": 5.6}}, "ground_state": {"method": "r²SCAN", "program": "our DFT code", "energy_above_hull_meV_per_atom": 80, "magnetic_order": "none"}, "notes_on_the_results": {"notes": ["The remaining notes are on the crystal's structure and ground state.", "The crystal's relaxation began in space group C2/m with 10 atoms in the primitive cell, and ended within 0.03 Å of the higher symmetry of space group R-3m.", "Spin–orbit coupling takes the ground state's density of states at the Fermi level from 0.19 to 0.12 per eV per atom."]}, "run_times": {"this_property": ["Our DFT code, r²SCAN single point with Bader charges (10 atoms, 384 k-points): 17 s on 16 vCPUs (Intel Xeon)."]}}